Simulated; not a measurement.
{"formula": "CoRuP", "space_group": "F-43m", "property": "Bader charges", "method": {"name": "r²SCAN, with Bader's analysis of the density", "program": "our DFT code", "known_error": "In our tests on over 100 crystals, our DFT code's and VASP's mean charges of an element differed by 0.01 e in the median, and by about 0.3 e at most, in perchlorates, where our DFT code's match a calculation with all the electrons."}, "notes": ["A Bader charge is not an oxidation state: in a salt it's usually smaller, and in an alloy it also counts how the atoms share the space.", "Our own script averages the atoms' charges, and gives any maximum of the density on a bond between two like atoms of a non-metal or metalloid to those atoms.", "Electrons between the atoms, as in an electride, count as an atom's unless the density has a maximum there.", "The remaining notes are on the crystal's structure and ground state.", "r²SCAN puts the magnetic metals Cr, Fe and Co too low in energy beside many of their compounds, so one that has been made can seem unstable, most of all where that element is among its competing phases."], "caution": "The crystal's structure or ground state is in some doubt; see the notes after the results.", "values": {"mean_charges_e": {"Co": 0.26, "Ru": 0.0, "P": -0.26}, "mean_basin_volumes_Å3": {"Co": 10.6, "Ru": 15.1, "P": 12.3}}, "structure": {"cell": {"a": 5.336}, "sites": [["Co", "4a", 0, 0, 0], ["Ru", "4b", 0.5, 0.5, 0.5], ["P", "4c", 0.25, 0.25, 0.25]], "relaxed_in": "r²SCAN", "starting_structure": "a calculated one from the Alexandria database"}, "ground_state": {"method": "r²SCAN", "program": "our DFT code", "energy_above_hull_meV_per_atom": 90, "magnetic_order": "antiferromagnetic", "kind_of_order_is_decided_in_this_method": false}, "notes_on_the_results": {"notes": ["The remaining notes are on the crystal's structure and ground state.", "The crystal lies 90 meV per atom above another structure of this formula, one built by analogy with a form of FeCoP, in space group Pnma.", "The magnetic order is undecided, since the lowest states are too close to rank with confidence. DFT often gives a metal weak moments that the real one lacks, so this one's may not be real.", "In its magnetic order, a distortion strains the crystal by up to 0.6%, which is averaged out in the structure that is given."]}, "run_times": {"this_property": ["Our DFT code, r²SCAN single point with Bader charges (12 atoms, 2,000 k-points, spin-polarised): 12 min on 16 vCPUs (Intel Xeon)."]}}